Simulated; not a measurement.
{"formula": "Zn2TeS", "space_group": "Cm", "property": "electronic permittivity and Born charges", "method": {"name": "HSE06 perturbation theory, with the ions held, on the structure from r²SCAN", "program": "dft", "known_error": "In our tests of HSE06 on 19 crystals without moments, the electronic permittivity was typically 2% from the measured one, and at worst 35% too low."}, "notes": ["Those differ slightly, which adds to the error of any difference between the runs, and can by itself fail a check.", "The indices and the reflectance, at normal incidence, hold well below the gap and above the vibrations, and the polarisability is by Clausius and Mossotti's relation. A single permittivity is a mean over directions, and the single index and the reflectance follow from the mean electronic permittivity. The principal indices are listed lowest first, and the birefringence is their spread.", "Tensors have x along a and y in the plane of a and b, and a Born tensor is that of the atom at its site's listed position, with a row for each direction of the field. An element's sites are numbered in the structure's order.", "The structure's stability wasn't tested in HSE06.", "The values leave out spin–orbit coupling.", "The remaining notes are on the crystal's structure and ground state.", "The gap in r²SCAN is typically 20 to 30% too narrow, by our tests."], "caution": "Some of these results are doubtful; see the notes after them.", "structure": {"cell": {"a": 13.464, "b": 4.078, "c": 7.037, "beta": 100.39}, "sites": [["Zn", "2a", 0, 0, 0], ["Zn", "2a", 0.2278, 0, 0.748], ["Zn", "2a", 0.4718, 0, 0.4433], ["Zn", "2a", 0.7437, 0, 0.2031], ["Te", "2a", 0.4256, 0, 0.7915], ["Te", "2a", 0.6692, 0, 0.5256], ["S", "2a", 0.1784, 0, 0.0482], ["S", "2a", 0.921, 0, 0.275]], "relaxed_in": "r²SCAN", "starting_structure": "a calculated one from the Alexandria database"}, "values": {"electronic_permittivity": 6.36, "refractive_index": 2.52, "principal_refractive_indices": [2.511, 2.527, 2.529], "birefringence": 0.017, "reflectance_below_the_gap": 0.187, "electronic_polarisability_Å3_per_formula_unit": 14.5, "electronic_permittivity_tensor": [[6.39, 0, -0.01], [0, 6.38, 0], [-0.01, 0, 6.31]], "born_charges_e": [{"site": "Zn1", "mean": 2.06, "tensor": [[2.04, 0, 0.12], [0, 2.04, 0], [-0.05, 0, 2.1]]}, {"site": "Zn2", "mean": 1.94, "tensor": [[1.96, 0, 0.03], [0, 1.9, 0], [0.01, 0, 1.95]]}, {"site": "Zn3", "mean": 2.07, "tensor": [[2.06, 0, -0.08], [0, 2.08, 0], [0.03, 0, 2.07]]}, {"site": "Zn4", "mean": 2.17, "tensor": [[2.17, 0, -0.11], [0, 2.16, 0], [-0.03, 0, 2.18]]}, {"site": "Te1", "mean": -1.73, "tensor": [[-1.67, 0, -0.06], [0, -1.69, 0], [-0.13, 0, -1.82]]}, {"site": "Te2", "mean": -1.73, "tensor": [[-1.72, 0, -0.06], [0, -1.69, 0], [0.02, 0, -1.8]]}, {"site": "S1", "mean": -2.38, "tensor": [[-2.4, 0, 0.11], [0, -2.4, 0], [-0.06, 0, -2.35]]}, {"site": "S2", "mean": -2.39, "tensor": [[-2.44, 0, 0.06], [0, -2.41, 0], [0.21, 0, -2.33]]}]}, "ground_state": {"method": "r²SCAN", "program": "dft", "energy_above_hull_meV_per_atom": 50, "magnetic_order": "none"}, "notes_on_the_results": {"notes": ["The field's k-mesh was a little too coarse. So HSE06's response is corrected by two thirds of the change that r²SCAN shows from that mesh to a converged one, since HSE06's electronic permittivity changed by about that share in our tests. Uncorrected, the mean electronic permittivity is 6.29."]}, "run_times": {"this_property": ["HSE06 single point (8 atoms, 24 k-points): 14 s on 16 vCPUs (AMD EPYC).", "HSE06 DFPT permittivity and Born charges with their ground state (8 atoms, 24 k-points): 8.1 min on 16 vCPUs (AMD EPYC).", "HSE06 DFPT permittivity and Born charges with their ground state (8 atoms, 96 k-points): 40 min on 32 vCPUs (AMD EPYC).", "r²SCAN DFPT permittivity and Born charges with their ground state (8 atoms, 24 k-points): 93 s on 4 vCPUs (AMD EPYC).", "r²SCAN DFPT permittivity and Born charges with their ground state (8 atoms, 96 k-points): 91 s on 16 vCPUs (AMD EPYC).", "r²SCAN DFPT permittivity and Born charges with their ground state (8 atoms, 80 k-points, 640-point k-mesh for the density and further k-points of its own for the field's response): 1.8 min on 16 vCPUs (AMD EPYC).", "Together these used 24 vCPU-hours."]}}